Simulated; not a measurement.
{"formula": "Cu5AuZn4", "space_group": "P4/mmm", "property": "Bader charges", "method": {"name": "r²SCAN, with Bader's analysis of the density", "program": "our DFT code", "known_error": "In our tests on over 100 crystals, our DFT code's and VASP's mean charges of an element differed by 0.01 e in the median, and by about 0.3 e at most, in perchlorates, where our DFT code's match a calculation with all the electrons."}, "notes": ["Sites are numbered by element in the order of the structure's list, and are given only where an element's atoms differ by 0.05 e or more.", "A Bader charge is not an oxidation state: in a salt it's usually smaller, and in an alloy it also counts how the atoms share the space.", "Our own script averages the atoms' charges, and gives any maximum of the density on a bond between two like atoms of a non-metal or metalloid to those atoms.", "Electrons between the atoms, as in an electride, count as an atom's unless the density has a maximum there.", "The values leave out spin–orbit coupling."], "values": {"mean_charges_e": {"Cu": -0.06, "Au": -0.44, "Zn": 0.19}, "charges_of_unlike_sites_e": {"Cu1": -0.17, "Cu2": -0.17, "Cu3": 0.1}, "mean_basin_volumes_Å3": {"Cu": 12.3, "Au": 18.3, "Zn": 12.2}}, "structure": {"cell": {"a": 2.964, "c": 14.626}, "sites": [["Cu", "1a", 0, 0, 0], ["Cu", "2g", 0, 0, 0.1945], ["Cu", "2g", 0, 0, 0.3858], ["Au", "1d", 0.5, 0.5, 0.5], ["Zn", "2h", 0.5, 0.5, 0.0971], ["Zn", "2h", 0.5, 0.5, 0.2914]], "relaxed_in": "r²SCAN", "starting_structure": "a calculated one from the Alexandria database"}, "ground_state": {"method": "r²SCAN", "program": "our DFT code", "energy_above_hull_meV_per_atom": 25, "magnetic_order": "none"}, "run_times": {"this_property": ["Our DFT code, r²SCAN single point with Bader charges (10 atoms, 676 k-points): 36 s on 4 vCPUs (AMD EPYC)."]}}